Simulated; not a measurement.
{"formula": "C6H12N2NiO6", "space_group": "P2_1", "property": "electric field gradients and quadrupole couplings", "method": {"name": "r²SCAN+U+rVV10 (U = 2.4 eV on Ni)", "program": "our DFT code", "known_error": "In our tests on 74 crystals, none a known magnet or with a U, 83 quadrupole couplings lay typically 10% from the measured ones, but small ones can be far off, and in four salts with nearly degenerate d orbitals Fe's Mössbauer splittings were mostly 1.6 to 3 times too large."}, "notes": ["The gradients are for atoms at rest. Vzz is the tensor's principal value of largest size. A coupling is the size of eQVzz/h, for the isotope's tabulated quadrupole moment Q (Stone, IAEA, INDC(NDS)-0833, 2021). A site's number counts its element's sites in the structure's order.", "The gradient at Ni is less sure than the known error says. In our repeats of gradients over 0.3 × 10²¹ V/m² that passed our other checks, our DFT code's and VASP's sizes differed by over a quarter at 17 of 48 sites of Ni and 12 of 44 of Ir, against 4% of all others.", "The gradients are those of the magnetic state, whose order, uneven filling of the orbitals or slight distortion can give a site a gradient or an asymmetry that the structure's symmetry forbids. Where it makes a site's atoms differ, the largest is given. An NQR line leaves out the hyperfine field of that order, which would split it.", "Our tests had no ²H, and no ¹⁴N in a molecule. Where water or a CH₃, NH₃ or NH₄ group turns, a measured coupling is an average, and can be far smaller.", "The remaining notes are on the crystal's structure and ground state.", "In our tests on oxides of divalent Mn or Ni, the gap in r²SCAN with a U was mostly too narrow, by up to 1.8 eV.", "r²SCAN+U+rVV10 can choose the wrong magnetic order, or give one to a crystal that really has none."], "caution": "Some of these results are doubtful; see the notes after them.", "structure": {"cell": {"a": 5.623, "b": 8.124, "c": 9.776, "beta": 91.33}, "sites": [["N", "2a", 0.0401, 0, 0.3734], ["N", "2a", 0.3028, 0.0322, 0.0816], ["H", "2a", 0.0743, 0.1166, 0.69], ["H", "2a", 0.1044, 0.8821, 0.3757], ["H", "2a", 0.0879, 0.3955, 0.3713], ["H", "2a", 0.1555, 0.0724, 0.4291], ["H", "2a", 0.2378, 0.9368, 0.023], ["H", "2a", 0.2881, 0.3862, 0.5948], ["H", "2a", 0.3194, 0.904, 0.7673], ["H", "2a", 0.3644, 0.5009, 0.372], ["H", "2a", 0.3746, 0.52, 0.122], ["H", "2a", 0.4485, 0.9896, 0.1343], ["H", "2a", 0.4576, 0.7051, 0.2041], ["H", "2a", 0.4825, 0.7362, 0.9542], ["Ni", "2a", -0.0013, 0.0919, 0.1816], ["C", "2a", 0.1835, 0.5044, 0.4094], ["C", "2a", 0.1699, 0.2827, 0.9632], ["C", "2a", 0.1962, 0.4998, 0.5644], ["C", "2a", 0.3488, 0.6421, 0.6207], ["C", "2a", 0.3786, 0.1663, 0.9915], ["C", "2a", 0.4758, 0.103, 0.8571], ["O", "2a", 0.0221, 0.7574, 0.9757], ["O", "2a", 0.0655, 0.6503, 0.365], ["O", "2a", 0.2055, 0.3995, 0.8816], ["O", "2a", 0.2815, 0.704, 0.7358], ["O", "2a", 0.2887, 0.022, 0.7846], ["O", "2a", 0.474, 0.1877, 0.44]], "relaxed_in": "r²SCAN+U+rVV10 (U = 2.4 eV on Ni)", "starting_structure": "a measured one from the Crystallography Open Database"}, "values": {"sites": {"N1": {"Vzz_1e21_V_per_m2": -5.94, "asymmetry": 0.56, "Vzz_axis": "at 66° to the line to its nearest atom, an H", "isotope": "14N", "quadrupole_coupling_size_MHz": 2.93, "highest_NQR_line_MHz": 2.61}, "N2": {"Vzz_1e21_V_per_m2": -6.3, "asymmetry": 0.51, "Vzz_axis": "at 67° to the line to its nearest atom, an H", "isotope": "14N", "quadrupole_coupling_size_MHz": 3.12, "highest_NQR_line_MHz": 2.73}, "H1": {"Vzz_1e21_V_per_m2": 3.28, "asymmetry": 0.2, "isotope": "2H", "quadrupole_coupling_size_MHz": 0.227, "highest_NQR_line_MHz": 0.181}, "H2": {"Vzz_1e21_V_per_m2": 3.08, "asymmetry": 0.1, "isotope": "2H", "quadrupole_coupling_size_MHz": 0.213, "highest_NQR_line_MHz": 0.165}, "H3": {"Vzz_1e21_V_per_m2": 2.68, "asymmetry": 0.07, "isotope": "2H", "quadrupole_coupling_size_MHz": 0.185, "highest_NQR_line_MHz": 0.142}, "H4": {"Vzz_1e21_V_per_m2": 3.18, "asymmetry": 0.09, "isotope": "2H", "quadrupole_coupling_size_MHz": 0.22, "highest_NQR_line_MHz": 0.17}, "H5": {"Vzz_1e21_V_per_m2": 3.02, "asymmetry": 0.09, "isotope": "2H", "quadrupole_coupling_size_MHz": 0.209, "highest_NQR_line_MHz": 0.161}, "H6": {"Vzz_1e21_V_per_m2": 2.62, "asymmetry": 0.06, "isotope": "2H", "quadrupole_coupling_size_MHz": 0.181, "highest_NQR_line_MHz": 0.138}, "H7": {"Vzz_1e21_V_per_m2": 3.0, "asymmetry": 0.18, "isotope": "2H", "quadrupole_coupling_size_MHz": 0.207, "highest_NQR_line_MHz": 0.165}, "H8": {"Vzz_1e21_V_per_m2": 2.71, "asymmetry": 0.07, "isotope": "2H", "quadrupole_coupling_size_MHz": 0.188, "highest_NQR_line_MHz": 0.144}, "H9": {"Vzz_1e21_V_per_m2": 2.7, "asymmetry": 0.06, "isotope": "2H", "quadrupole_coupling_size_MHz": 0.187, "highest_NQR_line_MHz": 0.143}, "H10": {"Vzz_1e21_V_per_m2": 3.34, "asymmetry": 0.11, "isotope": "2H", "quadrupole_coupling_size_MHz": 0.231, "highest_NQR_line_MHz": 0.18}, "H11": {"Vzz_1e21_V_per_m2": 2.67, "asymmetry": 0.07, "isotope": "2H", "quadrupole_coupling_size_MHz": 0.185, "highest_NQR_line_MHz": 0.142}, "H12": {"Vzz_1e21_V_per_m2": 2.64, "asymmetry": 0.05, "isotope": "2H", "quadrupole_coupling_size_MHz": 0.183, "highest_NQR_line_MHz": 0.139}, "Ni": {"Vzz_1e21_V_per_m2": 11.9, "asymmetry": 0.14, "isotope": "61Ni", "quadrupole_coupling_size_MHz": 46.4, "highest_NQR_line_MHz": 23.3}, "C1": {"Vzz_1e21_V_per_m2": 3.66, "asymmetry": 0.37}, "C2": {"Vzz_1e21_V_per_m2": 3.96, "asymmetry": 0.45}, "C3": {"Vzz_1e21_V_per_m2": 2.51, "asymmetry": 0.37}, "C4": {"Vzz_1e21_V_per_m2": 3.92, "asymmetry": 0.55}, "C5": {"Vzz_1e21_V_per_m2": 2.34, "asymmetry": 0.43}, "C6": {"Vzz_1e21_V_per_m2": 3.6, "asymmetry": 0.37}, "O1": {"Vzz_1e21_V_per_m2": -10.9, "asymmetry": 0.72, "isotope": "17O", "quadrupole_coupling_size_MHz": 6.76, "highest_NQR_line_MHz": 1.87}, "O2": {"Vzz_1e21_V_per_m2": -15.7, "asymmetry": 0.99, "isotope": "17O", "quadrupole_coupling_size_MHz": 9.74, "highest_NQR_line_MHz": 2.58}, "O3": {"Vzz_1e21_V_per_m2": -11.1, "asymmetry": 0.87, "isotope": "17O", "quadrupole_coupling_size_MHz": 6.9, "highest_NQR_line_MHz": 1.86}, "O4": {"Vzz_1e21_V_per_m2": 10.1, "asymmetry": 0.73, "isotope": "17O", "quadrupole_coupling_size_MHz": 6.25, "highest_NQR_line_MHz": 1.73}, "O5": {"Vzz_1e21_V_per_m2": 16.1, "asymmetry": 0.98, "isotope": "17O", "quadrupole_coupling_size_MHz": 9.95, "highest_NQR_line_MHz": 2.64}, "O6": {"Vzz_1e21_V_per_m2": -14.5, "asymmetry": 0.17, "isotope": "17O", "quadrupole_coupling_size_MHz": 8.94, "highest_NQR_line_MHz": 2.67}}}, "ground_state": {"method": "r²SCAN+U+rVV10", "program": "our DFT code", "energy_above_hull_meV_per_atom": 141, "magnetic_order": "ferromagnetic", "kind_of_order_is_decided_in_this_method": false}, "notes_on_the_results": {"notes": ["By Löwdin's projections, N1's p orbital along the axis of Vzz holds 1.67 electrons, and the two across it 1.29 each on average; N2's p orbital along the axis of Vzz holds 1.68 electrons, and the two across it 1.29 each on average. These counts move charge from anions to cations, so they compare only between sites with like neighbours, and to about 0.03 electron. In our tests such counts followed large changes of a gradient, but not always those of about 10%.", "Where the asymmetry is near 1, Vzz's sign and axis say little.", "The remaining notes are on the crystal's structure and ground state.", "The magnetic order is undecided, since the lowest states are too close to rank with confidence."]}, "run_times": {"this_property": ["Our DFT code, r²SCAN+U+rVV10 single point with electric field gradients (54 atoms, 90 k-points, spin-polarised): 2.0 min on 16 vCPUs (Intel Xeon).", "Our DFT code, r²SCAN+U+rVV10 single point (54 atoms, 90 k-points, spin-polarised): 3.7 min on 16 vCPUs (Intel Xeon).", "Together these used 91 vCPU-minutes."]}}